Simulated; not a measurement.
{"formula": "BaCoN", "space_group": "Pnma", "property": "Bader charges", "method": {"name": "r²SCAN, with Bader's analysis of the density", "program": "our DFT code", "known_error": "In our tests on over 100 crystals, our DFT code's and VASP's mean charges of an element differed by 0.01 e in the median, and by about 0.3 e at most, in perchlorates, where our DFT code's match a calculation with all the electrons."}, "notes": ["A Bader charge is not an oxidation state: in a salt it's usually smaller, and in an alloy it also counts how the atoms share the space.", "Our own script averages the atoms' charges, and gives any maximum of the density on a bond between two like atoms of a non-metal or metalloid to those atoms.", "The remaining notes are on the crystal's structure and ground state.", "r²SCAN can choose the wrong magnetic order, or give one to a crystal that really has none."], "caution": "The crystal's structure or ground state is in some doubt; see the notes after the results.", "values": {"mean_charges_e": {"Ba": 1.32, "Co": 0.21, "N": -1.53}, "mean_basin_volumes_Å3": {"Ba": 27.1, "Co": 19.6, "N": 15.4}}, "structure": {"cell": {"a": 9.59, "b": 23.654, "c": 5.475}, "sites": [["Ba", "4c", -0.0021, 0.25, 0.0018], ["Ba", "8d", 0.1594, 0.5492, 0.4946], ["Ba", "8d", 0.169, 0.1515, 0.4595], ["Co", "4a", 0, 0, 0], ["Co", "8d", 0.0079, 0.6033, 0.0395], ["Co", "8d", 0.1557, 0.6984, 0.4626], ["N", "4c", 0.2717, 0.25, 0.1694], ["N", "8d", 0.0693, 0.0576, 0.1834], ["N", "8d", 0.0834, 0.6493, 0.2559]], "relaxed_in": "r²SCAN", "starting_structure": "a calculated one from the Materials Project"}, "ground_state": {"method": "r²SCAN", "program": "our DFT code", "energy_above_hull_meV_per_atom": 0, "magnetic_order": "antiferromagnetic"}, "notes_on_the_results": {"notes": ["The remaining notes are on the crystal's structure and ground state.", "Calculated moments can open a gap as narrow as this crystal's in one that is really a metal, as r²SCAN's do in TaSe₂, though a real gap may also be wider."]}, "run_times": {"this_property": ["Our DFT code, r²SCAN single point with Bader charges (60 atoms, 30 k-points, spin-polarised): 9.8 min on 16 vCPUs (AMD EPYC)."]}}